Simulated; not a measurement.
{"formula": "EuCu3Mn4O12", "space_group": "Im-3", "property": "orbital make-up of the electronic states", "method": {"name": "r²SCAN+U (U = 3 eV on Cu and 1.7 eV on Mn), with Löwdin's projections of the states", "program": "our DFT code", "known_error": "In our tests on eleven compounds of Cr to Ni, VASP's U, which acts on other orbitals than our DFT code's, gave the d states 1 to 9 points more of the valence edge, in one made the lowest empty state another band's, and moved the d states' centre up by up to 0.4 eV and the anion's p down by up to 0.6 in the five where those were compared, while another choice of orbitals often changes a share by 10 to 60% of itself."}, "notes": ["Our DFT code projects the states on free atoms' orbitals, made orthogonal by Löwdin's method, and our own script averages over energy, so counts and shares are approximate.", "A shell's centre is the mean energy of the middle 80% of its filled states, over all its element's atoms, and its marks are the means around their 10% and 90% points. Its count includes its share of the bonds, so a formally empty shell has one too.", "What a shell has below the lowest energy that is counted, as in the 2s bands of N, O and F, is left out, so its count can be short.", "Energies are from the Fermi level, and states are counted down to −12 eV. A shell may have gaps between its marks, so its centre is a mean and needn't be a level. Weight in a distant band can pull a mark far out, and the centre too.", "The U lowers the filled states of the shell that it acts on and raises the empty ones, so these figures depend on its size.", "Densities of states are of both spins, and are converged to about 5%, except beside narrow peaks and in dips. Those at the Fermi level are averaged over about 0.1 eV, so beside a steep edge they take in its tail.", "The rest of the states lies in shells that aren't named, such as most elements' outer s, or in no orbital, as between the atoms. Most metals' empty p shells aren't projected on, so their neighbours' counts and shares take in part of that weight.", "The d shell of Eu is wide enough to take in part of the neighbours' states, so its weight in the filled states and at the Fermi level can be too high.", "These states are calculated without spin–orbit coupling, which would split Eu 4f.", "The remaining notes are on the crystal's structure and ground state.", "r²SCAN puts Eu's filled 4f levels too high, which narrows the gap of a compound of divalent Eu or closes it, and its volume can be 5% too small. It also binds trivalent Eu too weakly, by about 0.6 eV for each Eu atom beyond its usual error, in our test against measurement.", "r²SCAN+U can choose the wrong magnetic order, or give one to a crystal that really has none."], "caution": "The crystal's structure or ground state is in some doubt; see the notes after the results.", "values": {"filled_shells": {"Eu 5d": {"electrons_per_atom": 1.1, "centre_eV": -4.44, "lower_mark_eV": -7.1, "upper_mark_eV": -2.0}, "Eu 4f": {"electrons_per_atom": 6.3, "centre_eV": -1.2, "lower_mark_eV": -2.0, "upper_mark_eV": -0.6}, "Cu 3d": {"electrons_per_atom": 9.2, "centre_eV": -4.2, "lower_mark_eV": -6.5, "upper_mark_eV": -2.5}, "Mn 3d": {"electrons_per_atom": 4.8, "centre_eV": -5.0, "lower_mark_eV": -7.0, "upper_mark_eV": -2.1}, "O 2p": {"electrons_per_atom": 5.0, "centre_eV": -4.13, "lower_mark_eV": -6.8, "upper_mark_eV": -1.7}}, "states_at_the_fermi_level_per_eV_per_atom": 0.34, "mean_states_per_eV_per_atom_in_ranges_from_the_fermi_level": {"−1.5 to 0 eV": 0.33, "−0.3 to 0 eV": 0.15, "0 to 0.3 eV": 0.32, "0 to 1.5 eV": 0.18}, "shares_at_the_fermi_level_percent": {"Eu 4f": 59, "Mn 3d": 19, "O 2p": 17, "Cu 3d": 1, "the rest": 4}, "states_at_the_fermi_level_per_eV_per_atom_of_its_element": {"Eu 5d": 0.003, "Eu 4f": 3.98, "Cu 3d": 0.033, "Mn 3d": 0.33, "O 2p": 0.094}}, "structure": {"cell": {"a": 7.273}, "sites": [["Eu", "2a", 0, 0, 0], ["Cu", "6b", 0, 0.5, 0.5], ["Mn", "8c", 0.25, 0.25, 0.25], ["O", "24g", 0, 0.1807, 0.3002]], "relaxed_in": "r²SCAN+U (U = 3 eV on Cu and 1.7 eV on Mn)", "starting_structure": "a calculated one from the Materials Project"}, "ground_state": {"method": "r²SCAN+U", "program": "our DFT code", "energy_above_hull_meV_per_atom": 0, "magnetic_order": "ferrimagnetic", "kind_of_order_is_decided_in_this_method": false}, "notes_on_the_results": {"notes": ["Within 1.5 eV of the Fermi level the density of states, per eV and atom and averaged over about 0.1 eV, is highest (1.14) at −1.45 eV. Within 1.5 eV of the Fermi level it is lowest (0.045) at −0.40 eV.", "The remaining notes are on the crystal's structure and ground state.", "Its Eu has a moment of about 6 μB, which marks it as trivalent, or nearly so. The real trivalent ion has no moment in its ground state, since its orbital moment, which is left out here, cancels its spin. r²SCAN+U also puts its one empty majority-spin 4f level at or just above the Fermi level, which closes any real gap or makes it far too narrow.", "The magnetic order is undecided, since the states that were compared may fill their orbitals differently.", "The electrons with a U may settle in several states, and this is the lowest that a search found in this cell.", "The crystal comes out as a metal with its U, which suits insulators: a U favours moments, and an order of charges or orbitals that would open a gap can be missed."]}, "run_times": {"this_property": ["Our DFT code, r²SCAN+U single point with density of states (20 atoms, 7×7×7 k-mesh, 13×13×13 k-mesh for the density of states, spin-polarised): 2.9 min on 16 vCPUs (AMD EPYC)."]}}